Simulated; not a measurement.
{"formula": "K3ReH8", "space_group": "I-42m", "property": "band gap", "method": {"name": "HSE06, without phonons or spin–orbit coupling, but for the values that name the coupling", "program": "dft", "known_error": "In our tests on 150 semiconductors to which it gave 1 to 4 eV, HSE06 missed the measured gap by 0.3 eV on average, and was up to about 1 eV too narrow in ionic ones."}, "notes": ["The change that spin–orbit coupling makes to the gap is from HSE06 made self-consistent with it.", "Coordinates of k are in the reciprocal axes of the conventional cell."], "structure": {"cell": {"a": 6.265, "c": 7.991}, "sites": [["K", "2a", 0, 0, 0], ["K", "4d", 0, 0.5, 0.25], ["Re", "2b", 0, 0, 0.5], ["H", "8i", 0.1093, 0.1093, 0.3256], ["H", "8i", 0.19, 0.19, 0.5542]], "relaxed_in": "r²SCAN", "starting_structure": "a calculated one from the Alexandria database"}, "values": {"band_gap_eV": 3.6, "gap_type": "indirect", "valence_top_at": "zone-boundary point k = (0.5, 0.5, 0.5)", "conduction_bottom_at": "zone-boundary point k = (0, 0, 1)", "least_direct_gap_eV": 3.66, "least_direct_gap_at": "zone-boundary point k = (0.5, 0.5, 0)", "band_gap_with_spin_orbit_eV": 3.57, "least_direct_gap_with_spin_orbit_eV": 3.66}, "ground_state": {"method": "r²SCAN", "program": "dft", "energy_above_hull_meV_per_atom": 0, "band_gap_eV": 2.75, "band_gap_with_spin_orbit_eV": 2.73, "magnetic_order": "none"}, "run_times": {"this_property": ["HSE06 single point with band energies, 2 runs (12 atoms, bands at 4 k-points): 8 s (3×3×3 k-mesh) and 13 s (75 k-points) on 16 vCPUs.", "HSE06+SOC single point with band energies (12 atoms, 3×3×3 k-mesh, bands at 4 k-points): 46 s on 16 vCPUs (Intel Xeon).", "Together these used 18 vCPU-minutes."]}}